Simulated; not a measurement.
{"formula": "Ca2CuO3", "space_group": "Immm", "property": "relaxed structure and ground state", "method": {"name": "BLYP", "program": "dft", "in_general": "The crystal is relaxed with density functional theory in a plane-wave PAW code, using BLYP, a GGA functional, with spin. DFT starts from a learned potential's guess (PET-MAD or PET-OMat) where that lies near the starting structure, and from the starting structure too where the guess goes far. A few collinear magnetic orders are tried wherever a moment survives, and the relaxation keeps the starting symmetry unless such an order lowers it. All this is at 0 K, for perfectly ordered crystals, without zero-point energy, spin–orbit coupling, a Hubbard U or long-range dispersion forces."}, "structure": {"cell": {"a": 3.331, "b": 3.865, "c": 12.297}, "sites": [["Ca", "4i", 0, 0, 0.3503], ["Cu", "2a", 0, 0, 0], ["O", "2d", 0.5, 0, 0.5], ["O", "4i", 0, 0, 0.161]], "relaxed_in": "BLYP", "starting_structure": "a measured one from the Crystallography Open Database", "before_relaxation": {"space_group": "Immm", "cell": {"a": 3.259, "b": 3.779, "c": 12.239}, "sites": [["Ca", "4i", 0, 0, 0.35], ["Cu", "2a", 0, 0, 0], ["O", "2d", 0.5, 0, 0.5], ["O", "4i", 0, 0, 0.16]]}}, "values": {"volume_Å3_per_atom": 13.19, "density_g_per_cm3": 4.02, "formation_energy_eV_per_atom": -2.313, "band_gap_eV": 0.31, "least_direct_gap_eV": 0.49, "magnetic_order": "antiferromagnetic", "net_spin_moment_μB_per_formula_unit": 0.0, "largest_atomic_spin_moment_μB": 0.27}, "measured": ["Measured at an unlisted temperature: a = 3.259 Å, b = 3.779 Å and c = 12.239 Å (Teske and Müller-Buschbaum, Zeitschrift für anorganische und allgemeine Chemie, 1971; COD 2002257). The relaxed volume is 5.0% larger. In the measured cell, the relaxed fractional coordinates put every atom within 0.02 Å of its measured place."], "notes_on_the_results": {"notes": ["Relaxed Ca₂CuO₃: space group Immm, 6 atoms in the primitive cell, 13.19 Å³ per atom, 4.02 g/cm³", "Neighbours: Ca has 7 O (1 at 2.33, 2 at 2.48 and 4 at 2.55 Å). Cu has 4 O (2 at 1.93 and 2 at 1.98 Å) [CuO₄ square]. O1 has 2 Cu at 1.93 Å (180° apart) and 4 Ca at 2.48 Å. O2 has 1 Cu at 1.98 Å and 5 Ca (1 at 2.33 and 4 at 2.55 Å). The shortest Ca–Cu distance is 3.15 Å, Ca–Ca 3.33 Å and Cu–Cu 3.33 Å.", "Formation energy: −2.313 eV per atom, from fcc Ca (space group Fm-3m), fcc Cu (space group Fm-3m) and O₂ molecules.", "Magnetism: antiferromagnetic, with no net moment. Spins are opposed in all of the Cu–Cu pairs at 3.33 Å and in all at 3.86 Å. The spins form alternating (110) layers, 2.5 Å apart. The pairs that O bridges at over 140° are Cu–O–Cu at 3.86 Å (180°), all opposed. The moments within atomic spheres, whose radii are about 0.4 of each atom's shortest bond and so grow with it, are Cu ±0.27, O2 ±0.05 μB.", "This is the lowest state found from seven collinear starts. On the structure relaxed from parallel spins, rougher runs with fewer k-points give the states these energies in meV per Cu, by the share of Cu–Cu pairs that are opposed: half at 3.33 Å and all at 3.87 Å, −15.5; this order (all at 3.33 Å and all at 3.87 Å), −15.1; none at 3.33 Å and all at 3.87 Å, −14.4; no moments, 0. With each relaxed and with the full k-points, this state lies 12.1 meV per Cu below the state without moments. The order that is lowest in the list ends 0.3 meV per Cu above this one. In the list, the state at 0 is a metal.", "Band gap (BLYP): 0.31 eV, indirect. The least direct gap is 0.49 eV. That is in the zone of the magnetic cell, which is twice as large as the crystal's primitive cell and folds its bands."]}, "run_times": {"this_calculation": ["BLYP single point, 11 runs: from 3 s (6 atoms, 240 k-points, light settings) to 10 s (12 atoms, 144 k-points, spin-polarised, light settings) on 4 vCPUs (AMD EPYC), summing to 70 s.", "BLYP single point, 3 runs (spin-polarised): from 10 s (24 atoms, 84 k-points, light settings) to 49 s (24 atoms, 400 k-points) on 16 vCPUs, summing to 92 s.", "BLYP relaxation (6 atoms, 480 k-points, 7 steps): 8 s on 4 vCPUs (AMD EPYC).", "BLYP relaxation, 2 runs (spin-polarised, 5 steps): 41 s (12 atoms, 800 k-points) and 3.6 min (24 atoms, 400 k-points) on 16 vCPUs (Intel Xeon).", "BLYP single point with band energies, 3 runs (12 atoms, 800 k-points, spin-polarised): from 10 s (bands at 15 k-points) to 26 s (bands at 257 k-points) on 16 vCPUs (AMD EPYC), summing to 48 s.", "Together these used 1.8 vCPU-hours."]}}